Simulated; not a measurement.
{"formula": "NdCo2B2", "space_group": "P2_1/c", "property": "relaxed structure and formation energy", "method": {"name": "r²SCAN", "program": "our DFT code", "known_error": "On compounds of trivalent lanthanides with 4f in the core in our tests, it missed measured volumes by 1.5% and five formation enthalpies by 0.1 eV per atom on average. Its competing phases and elements may have used any of our builds. Put on one zero, their energies agreed within 0.13 meV per atom in nine of ten, but about one magnetic run in fifty ended in another state."}, "notes": ["The hull is built from a list of measured and predicted phases of these elements, in the same method. Most of those were relaxed by a learned potential and then loosely by DFT, which in a few left the potential's cell as it was.", "The states at the Fermi level are averaged over about 0.1 eV.", "A label such as Co1 counts that element's sites, in the structure's order.", "The formation energy is relative to double hcp Nd, ferromagnetic fcc Co (lower in r²SCAN than its usual form) and α-rhombohedral B.", "A real form can lie above another if it is made at high pressure or temperature. DFT can also misrank two forms, as r²SCAN puts rutile above anatase, and hcp Co above bcc.", "Nd is calculated as trivalent, with its 4f electrons held in the core, so their moment and levels are left out. Its PAW file is pslibrary's, regenerated with an added f projector that was set by agreement with VASP.", "Holding 4f in the core leaves false steps in formation energy from one lanthanide to the next. The energy above the hull mostly cancels these steps. r²SCAN puts the magnetic metals Cr, Fe and Co too low in energy beside many of their compounds, so one that has been made can seem unstable, most of all where that element is among its competing phases. In our tests, the formation energies of CoSb, Co₂P, Zr₂Co, HfCo₂, FeGe, FeSi and Cr₃Si lay about 0.1 to 0.2 eV per atom above measured ones, but those of Pt's alloys with Cr or Fe (CrPt₃, FePt, FePt₃ and Fe₃Pt) lay about as far below. A frozen 4f shell overstates the lanthanides' contraction."], "structure": {"cell": {"a": 6.741, "b": 5.75, "c": 6.443, "beta": 92.83}, "sites": [["Nd", "4e", 0.2461, 0.1216, 0.4895], ["Co", "4e", 0.1338, 0.6748, 0.3107], ["Co", "4e", 0.3821, 0.6046, 0.6119], ["B", "4e", 0.0728, 0.5674, 0.6035], ["B", "4e", 0.4256, 0.6441, 0.3145]], "relaxed_in": "r²SCAN", "before_relaxation": {"source": "a measured one from the Crystallography Open Database", "space_group": "P-1", "cell": {"a": 5.72, "b": 6.546, "c": 6.789, "alpha": 86.66, "beta": 88.74, "gamma": 89.51}, "sites": [["Nd", "2i", 0.116, 0.4876, 0.2561], ["Nd", "2i", 0.3658, 0.9813, 0.245], ["Co", "2i", 0.1065, 0.8891, 0.8801], ["Co", "2i", 0.196, 0.1777, 0.6259], ["Co", "2i", 0.3427, 0.7079, 0.6303], ["Co", "2i", 0.3936, 0.3941, 0.8797], ["B", "2i", 0.0622, 0.8922, 0.5692], ["B", "2i", 0.1442, 0.1859, 0.9222], ["B", "2i", 0.3612, 0.69, 0.9275], ["B", "2i", 0.4291, 0.4074, 0.5766]]}}, "values": {"formation_energy_eV_per_atom": -0.403, "energy_above_hull_meV_per_atom": 57, "band_gap_eV": 0.0, "states_at_fermi_level_per_eV_per_atom": 0.44, "unenhanced_sommerfeld_coefficient_mJ_per_K2_per_mol_of_atoms": 1.03, "density_g_per_cm3": 7.56, "volume_Å3_per_atom": 12.47, "magnetic_order_without_4f_moments": "none", "dimensions_of_bonding": 3, "is_polar": false, "nearest_neighbours_Å": {"B–B": 1.79, "Co–B": 1.96, "Nd–Co": 2.81}, "neighbours": {"Nd": "10 Co at 2.81 to 3.50 Å, 7 B at 2.82 to 3.23 Å and 4 Nd (2 at 3.54, 1 at 3.61 and 1 at 3.69 Å) [3 more B at 3.45 to 3.49 Å]", "Co1": "4 B at 1.97 to 2.06 Å, 2 Co at 2.50 and 2.53 Å and 4 Nd (1 at 2.81, 1 at 2.90 and 2 at 3.15 Å)", "Co2": "4 B (1 at 1.96, 2 at 1.97 and 1 at 2.09 Å), 3 Co (1 at 2.50, 1 at 2.51 and 1 at 2.53 Å) and 4 Nd at 2.94 to 3.20 Å [CoB₄ tetrahedron, angles 101 to 125°]", "B1": "1 B at 1.79 Å, 4 Co at 2.02 to 2.09 Å and 3 Nd (1 at 2.84, 1 at 2.91 and 1 at 2.93 Å)", "B2": "4 Co (1 at 1.96 and 3 at 1.97 Å) and 3 Nd (1 at 2.82, 1 at 2.83 and 1 at 3.03 Å)"}, "lowest_mixture_of_other_formulas": [{"formula": "Nd2Co5B4", "space_group": "Fmmm", "share_of_atoms": 0.8, "formation_energy_eV_per_atom": -0.375, "structure_is_from": "Alexandria"}, {"formula": "NdCoB", "space_group": "P4/nmm", "share_of_atoms": 0.109, "formation_energy_eV_per_atom": -0.386, "structure_is_from": "Alexandria"}, {"formula": "NdB4", "space_group": "P4/mbm", "share_of_atoms": 0.091, "formation_energy_eV_per_atom": -0.63, "structure_is_from": "the Materials Project"}], "energy_above_that_mixture_meV_per_atom": -3}, "measured": ["Measured at 300 K, in space group P-1: a = 5.720 Å, b = 6.546 Å, c = 6.789 Å, α = 86.66°, β = 88.74° and γ = 89.51° (Powderly et al., Chemistry of Materials, 2021; COD 4004023). The relaxed volume is 1.7% smaller. The relaxed crystal is more symmetric than the measured one: its cell's shape differs by strains of up to 1.8%, and its atoms are displaced by up to 0.16 Å.", "Measured on NdCo2B2 (P-1): volume 12.69 Å³/atom (300 K, diffraction)."], "notes_on_the_results": {"notes": ["DFT reaches this structure both by itself and after a learned potential has taken the relaxation's first steps. No distortion of lower symmetry was looked for, except any that an order of spins or orbitals brings, so the crystal may be unstable against one.", "The crystal's relaxation began in space group P-1 with 20 atoms in the primitive cell, and ended within 0.03 Å of the higher symmetry of space group P2_1/c.", "The crystal lies 57 meV per atom above another structure of this formula, one from the Materials Project in space group I4/mmm. That structure has a formation energy of −0.460 eV per atom and 12.6 Å³ per atom, and is listed with 5 atoms in its primitive cell. On its own mesh of k-points, that structure's gap is zero in r²SCAN. The Materials Project or the COD lists a sample in that space group.", "No lower state came from starting with parallel or opposed spins."]}, "run_times": {"relaxation_and_ground_state": ["The learned potential PET-OMat, first guess at the structure, which DFT may not use (20 atoms): 9 s on 4 vCPUs (AMD EPYC).", "Our DFT code, r²SCAN single point, 17 runs: from 12 s (20 atoms, 180 k-points, light settings) to 75 s (40 atoms, 96 k-points, spin-polarised, light settings) on 16 vCPUs (AMD EPYC), summing to 11 min.", "Our DFT code, r²SCAN relaxation, 6 runs (20 atoms): from 30 s (360 k-points, 2 steps) to 2.0 min (160 k-points, spin-polarised, 10 steps) on 16 vCPUs (AMD EPYC), summing to 6.3 min.", "Our DFT code, r²SCAN single point with band energies (20 atoms, 180 k-points, bands at 434 k-points): 30 s on 16 vCPUs (AMD EPYC).", "Together these used 4.8 vCPU-hours."]}}